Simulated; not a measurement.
{"what": "The least recoil energy that knocks Al off a surface, as in sputtering and in the ion step of plasma atomic layer etching", "surface": "bare Al(110), then modified (added Cl: 6 in the cell, or 6.7 per nm²)", "kick": "It's given to the Al atom, along the outward normal.", "series": "Other records change the material, its ending, the modifier, its coverage, the kicked atoms or the angle.", "method": "Born–Oppenheimer molecular dynamics in plane-wave PAW DFT, with r²SCAN in VASP, a cutoff of 400 eV and no dipole correction. It has a shifted 2×2 mesh, Gaussian smearing of 0.2 eV, whose free energy it follows, and the PAW files Al and Cl.", "search": "The kicked atoms are given one common velocity, and the rest start still, at 0 K. Velocity Verlet moves them on VASP's forces, with no thermostat and a time step that keeps each move under about 0.1 Å. As bonds stretch, the electrons are solved again from spin-polarised starts, and a lower state is taken. A trial near the threshold then goes back to about where that state became the lower. The energy that it still gains is added to the outward motion of the kicked atoms and their ligands. A trial ends once the leading atom has turned back, or has come clear, with whatever it carries, by 2.5 Å more than the covalent radii's sum and at least 4 Å, or by 0.8 Å less once it's over the whole slab and pulled by under 0.2 eV/Å. One that does neither in 1.6 ps or 700 steps, or that nears the slab's next image, counts as not leaving. One that is clear counts as leaving if it has energy to spare. That is its kinetic energy along the normal, less the binding that remains and the numerical drift of the total energy, of which a hot molecule, or one with atoms that weren't kicked, is charged only its rise's share. The binding comes from the slab and the fragment calculated apart, each neutral and as it stands. Kicks are tried until one that takes it off and one that doesn't lie within 6%. That assumes that a stronger kick never does less, which can fail where the atom runs into others or can take them with it. Where that seemed likely, a weaker kick was tried too.", "limits": "This is one site and one direction, and counts only the first flight. What leaves is taken to be neutral, and the electrons stay in their lowest state that was found. Their total spin is free to change, which a real flight may be too quick for, and would then cost more. There are no vibrations, which would spread the threshold, and no spin–orbit coupling, which would lower it for a heavy open-shell atom. It isn't the ion energy at which sputtering begins, since an ion passes on only part of its energy, and that has to be turned outwards.", "check_against_measurements": "Three thresholds in r²SCAN were checked against electron-beam damage. A threshold's largest part is the energy to free an atom, which was checked by 24 elements' cohesive energies, without zero-point or spin–orbit terms. In r²SCAN those are a mean of 0.36 eV (6%) off, and the differences between elements 0.51 eV (25%), of which 94% have the right sign. The three thresholds meet the marks that were set beforehand, but those differences miss theirs, of 20%, so a comparison between elemental solids is rough. Al's own cohesive energy is 3.61 eV, 6.5% over the measured one (Kittel, 2005). Its bonds to other elements weren't checked.", "slab": "Al₆₄Cl₆, over 90 Å². The slab was cut from the bulk crystal, with 8 atomic layers. The lowest 3 are held at the bulk's places. The modified layer is the lowest, in r²SCAN+rVV10 in our DFT code, of those that learned potentials proposed after 6,311 trial structures. A plasma leaves a layer that is less ordered, and often thicker. Its lattice is r²SCAN+rVV10's, from our DFT code. Its free atoms were relaxed in r²SCAN in VASP, to a largest force of 0.04 eV/Å.", "threshold_in_r²SCAN": {"eV": 8.01, "between_eV": [7.765, 8.192], "found": "where the spare energy vanishes, by interpolation", "the_Al_leaves_just_above_it_as": "AlCl₂"}, "the_kicked_atoms": {"about": "In r²SCAN, before the kick. Bonds are judged by distance, up to 1.25 times the covalent radii's sum, but none is counted between a compound's cations, and only one for an H on a non-metal. Bader's charges scatter by about 0.1 e between like atoms.", "kicked_mass_Da": 27.0, "depth_of_the_Al_under_the_highest_atom_Å": 2.08, "bonds_to_the_rest_Å": {"Al–Al": [2.83, 2.83, 2.83, 2.83, 2.85, 2.85, 2.94], "Al–Cl": [2.44, 2.44]}, "in_the_way": "Going straight, a kicked Al would pass 1.69 Å from Cl 66. They're 2.44 Å apart at rest, and their covalent radii sum to 2.23. That atom is carried off too.", "Bader_charges_e": {"the_kicked_Al": 0.72, "mean_of_the_atoms_that_hold_it": {"Al": 0.14, "Cl": -0.85}}}, "frozen_removal_energy": {"about": "The energy to take the kicked atoms far away with every atom frozen, theirs and the slab's, as single points on the r²SCAN structure. The slab and the free atoms are each neutral, and each the lowest that a few starting spins led to. The other methods start from r²SCAN's electronic states, and only rVV10 has long-range dispersion. Nothing relaxes, so it's more than a desorption energy.", "eV": {"r²SCAN": 4.22, "r²SCAN+rVV10": 4.41, "PBEsol": 4.56, "RPBE": 3.59}, "the_methods": "agree that it costs energy", "spread_eV": 0.97, "spread_%_of_r²SCAN's": 22.9, "moments_in_r²SCAN_μB": {"free Al": 1, "the slab that is left": 0.0}}, "trials_in_r²SCAN": [{"kick_eV": 6.212, "outcome": "the Al turned back", "after_fs": 216, "steps_calculated": 67, "highest_rise_Å": 2.99, "drift_of_the_total_energy_%_of_the_kick": -0.5}, {"kick_eV": 7.765, "outcome": "AlCl₂ comes clear, but would fall back", "after_fs": 279, "steps_calculated": 92, "highest_rise_Å": 5.97, "kinetic_energy_along_the_normal_eV": 0.14, "binding_that_remains_eV": 0.23, "spare_eV": -0.08, "gained_by_changes_of_spin_state_eV": 0.03, "drift_of_the_total_energy_%_of_the_kick": -0.2}, {"kick_eV": 8.192, "outcome": "AlCl₂ leaves", "after_fs": 188, "steps_calculated": 64, "highest_rise_Å": 4.59, "kinetic_energy_along_the_normal_eV": 0.45, "binding_that_remains_eV": 0.39, "spare_eV": 0.06, "gained_by_changes_of_spin_state_eV": 0.02, "drift_of_the_total_energy_%_of_the_kick": 0.0}], "the_slowest_flight_that_left": {"about": "In r²SCAN, after the kick of 8.192 eV. The rise, the kinetic energy and the pull are along the normal, for the centre of mass of the kicked atoms with any ligands that hung on them, less any that have broken away. Their moment is that within the PAW spheres, which hold only part of it.", "columns": ["fs", "rise_Å", "kinetic_energy_eV", "the_cell's_potential_energy_eV", "pull_back_eV_per_Å", "moment_μB"], "rows": [[7.15, 0.54, 7.28, 0.89, 3.88, 0.0], [15.41, 1.07, 3.99, 3.48, 7.84, 0.0], [28.81, 1.57, 0.89, 2.72, 3.48, 0.0], [56.86, 2.03, 0.25, 4.21, -0.01, 0.0], [92.4, 2.56, 0.41, 6.1, -0.38, 0.0], [119.67, 3.07, 0.59, 6.21, -0.3, 0.0], [143.04, 3.58, 0.68, 5.88, -0.01, 0.0], [162.52, 4.01, 0.65, 5.14, 0.23, 0.18], [188.38, 4.59, 1.23, 6.09, -3.56, 0.11]], "hardest_pull_eV_per_Å": 7.84, "at_a_rise_of_Å": 1.07, "as_AlCl₂_comes_clear": {"angle_from_the_normal_deg": 0, "kinetic_energy_of_its_sideways_motion_eV": 0.0, "kinetic_energy_of_its_rotation_and_vibration_eV": 1.03, "kinetic_energy_of_the_slab_eV": 0.63, "largest_move_of_an_atom_of_the_slab_Å": 0.67}}, "least_energy_of_a_particle_that_could_give_the_kick": {"about": "By the kinematics of one elastic head-on collision, from the r²SCAN threshold. They hold only for one direct hit from behind the atom, as by an electron that has crossed a thin foil, and aren't thresholds for a plasma's ions.", "an_ion_eV": {"He": 17.8, "Ne": 8.18, "Ar": 8.32, "Kr": 10.9, "Xe": 14.2}, "an_electron_keV": 90.5}, "tests_of_the_method": {"The frozen removal energy in r²SCAN on a shifted 3×4 mesh": {"eV": 4.14, "difference_eV": -0.09, "difference_%": -2.1}}, "structure": {"about": "In Å, with atoms counted from 0.", "cell": [[11.281, 0.0, 0.0], [0.0, 7.977, 0.0], [0.0, 0.0, 26.0]], "symbols": ["Al", "Al", "Al", "Al", "Al", "Al", "Al", "Al", "Al", "Al", "Al", "Al", "Al", "Al", "Al", "Al", "Al", "Al", "Al", "Al", "Al", "Al", "Al", "Al", "Al", "Al", "Al", "Al", "Al", "Al", "Al", "Al", "Al", "Al", "Al", "Al", "Al", "Al", "Al", "Al", "Al", "Al", "Al", "Al", "Al", "Al", "Al", "Al", "Al", "Al", "Al", "Al", "Al", "Al", "Al", "Al", "Al", "Al", "Al", "Al", "Al", "Al", "Al", "Al", "Cl", "Cl", "Cl", "Cl", "Cl", "Cl"], "positions": [[1.41, 1.994, 2.0], [1.41, 5.983, 2.0], [4.23, 1.994, 2.0], [4.23, 5.983, 2.0], [7.051, 1.994, 2.0], [7.051, 5.983, 2.0], [9.871, 1.994, 2.0], [9.871, 5.983, 2.0], [2.82, 3.988, 3.41], [2.82, 0.0, 3.41], [5.64, 3.988, 3.41], [5.64, 0.0, 3.41], [8.461, 3.988, 3.41], [8.461, 0.0, 3.41], [0.0, 3.988, 3.41], [0.0, 0.0, 3.41], [4.23, 5.983, 4.82], [4.23, 1.994, 4.82], [7.051, 5.983, 4.82], [7.051, 1.994, 4.82], [9.871, 5.983, 4.82], [9.871, 1.994, 4.82], [1.41, 5.983, 4.82], [1.41, 1.994, 4.82], [5.626, 0.0, 6.236], [5.655, 3.989, 6.236], [8.461, 0.0, 6.243], [8.461, 3.988, 6.238], [0.014, 0.0, 6.236], [-0.014, 3.988, 6.236], [2.82, 0.0, 6.238], [2.82, 3.988, 6.243], [7.055, 2.003, 7.704], [7.055, 5.973, 7.704], [9.867, 2.003, 7.704], [9.867, 5.973, 7.704], [1.415, 1.985, 7.704], [1.415, 5.992, 7.704], [4.226, 1.985, 7.704], [4.226, 5.992, 7.704], [8.461, 3.988, 9.141], [8.461, 0.0, 9.111], [0.022, 3.988, 9.092], [-0.021, 0.0, 9.092], [2.821, 3.988, 9.111], [2.821, 0.0, 9.141], [5.619, 3.988, 9.092], [5.662, 0.0, 9.092], [9.857, 5.984, 10.606], [9.856, 1.992, 10.607], [1.426, 5.98, 10.607], [1.425, 1.996, 10.607], [4.216, 5.98, 10.607], [4.216, 1.996, 10.606], [7.066, 5.985, 10.607], [7.066, 1.992, 10.607], [0.028, -0.001, 11.847], [-0.026, 3.988, 11.847], [2.821, 0.0, 11.984], [2.821, 3.987, 12.049], [5.614, 0.0, 11.847], [5.668, 3.988, 11.847], [8.461, -0.001, 12.049], [8.461, 3.989, 11.984], [6.771, 0.0, 13.813], [2.82, 0.003, 14.134], [1.13, 3.989, 13.813], [8.461, 3.991, 14.134], [10.152, -0.002, 13.813], [4.511, 3.987, 13.813]], "held_atoms": [0, 1, 2, 3, 4, 5, 6, 7, 8, 9, 10, 11, 12, 13, 14, 15, 16, 17, 18, 19, 20, 21, 22, 23], "kicked_atoms": [59], "direction_of_the_kick": [0, 0, 1], "moves_of_over_0.2_Å_by_the_end_of_the_trial_at_8.192_eV": {"Al 42": [0.05, 0.0, 0.3], "Al 46": [-0.05, 0.0, 0.3], "Al 50": [0.04, -0.06, 0.23], "Al 51": [0.04, 0.06, 0.22], "Al 52": [-0.04, -0.06, 0.23], "Al 53": [-0.04, 0.06, 0.23], "Al 57": [0.05, 0.0, 0.66], "Al 59": [0.0, -0.02, 4.59], "Al 61": [-0.05, 0.0, 0.66], "Cl 66": [-0.11, 0.0, 2.51], "Cl 69": [0.1, 0.0, 2.5]}}, "run_times": ["r²SCAN relaxation in VASP (70 atoms): 657 s on 32 vCPUs (Intel Xeon).", "single point in VASP (r²SCAN), 6 runs (67 to 70 atoms): 197 to 570 s each on 32 vCPUs (AMD EPYC, Intel Xeon).", "single points of a free atom or molecule in VASP, in several spin states (r²SCAN), 3 runs (1 to 3 atoms): 30 to 90 s each on 16 vCPUs (AMD EPYC, Intel Xeon).", "a leg of a r²SCAN trajectory in VASP, 4 runs (70 atoms): 3,050 to 5,722 s each on 32 vCPUs (AMD EPYC, Intel Xeon).", "single points in VASP (r²SCAN, r²SCAN+rVV10, PBEsol, RPBE), 2 runs (69 to 70 atoms): 270 to 519 s each on 32 vCPUs (AMD EPYC).", "single points of a free atom or molecule in VASP, in several spin states (r²SCAN, r²SCAN+rVV10, PBEsol, RPBE) (1 atoms): 40 s on 16 vCPUs (AMD EPYC).", "r²SCAN single point in VASP, with Bader's charges by critic2 (70 atoms): 200 s on 32 vCPUs (AMD EPYC)."]}